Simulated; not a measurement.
{"material": "amorphous Sc₂Sn₂O₇ on 4H-SiC", "family": "amorphous insulators on GaN and silicon carbide", "design": {"channel": "4H-SiC", "host": "Sc", "guest": "Sn", "share": 0.5, "nitrogen": 0}, "what": "band alignment of amorphous Sc₂Sn₂O₇ on 4H-SiC(0001)", "method": "The line-up is the mean of 10 stacks in r²SCAN, and the insulator's edges are the median of 6 vibrating cells in dielectric-dependent PBE0. All were quenched with the learned potential PET-MAD. The channel's edges are HSE06's, with spin–orbit coupling. The code is our DFT code, but for the channel's lattice and spin–orbit shift and the permittivity, which are VASP's. The interfaces are abrupt, with no interlayer. A stack has a gap if r²SCAN gives it over 0.3 eV at its one k-point. The others are averaged in, and the barriers are unsound if they are the majority. The optical permittivity is from r²SCAN in VASP.", "check_against_measurements": {"summary": "Barriers for holes were compared with 18 photoemission values from three groups, mostly of simple oxides on GaN. A change of insulator within one group's values was 0.63 eV off, against 1.03 eV for predicting no change, but among the metal oxides alone it was hardly better than predicting no change. Barriers for electrons failed the same check (1.6 eV off, no better than no change), and oxynitrides, the interface's own dipole and the other properties are unchecked.", "properties": {"barrier for holes": {"bar": "missed, with an error in a change of 0.63 eV, where 0.5 was allowed and predicting no change gives 1.03", "least_change_taken_as_resolved": "0.65 eV"}}, "failed": {"barrier for electrons": "an error in a change of 1.63 eV, against a bar of 0.50 and 1.60 for predicting no change"}}, "known_limit": "Against 12 measured cases on GaN and SiC, ten of this method's conduction edges were within about 0.8 eV, as often high as low. MgO's was about 3 eV too low, and that of an oxide of Al and Ti 1.5 eV too high. So a change in the barrier for electrons between insulators was no better than predicting none.", "caveats": ["By our own rule, a cell is partly crystallised if its cations' strongest Bragg peak is over half a perfect crystal's. Glassy ones have 0.15 to 0.4 of it, and some lie between.", "The hybrid's gaps of these glasses can miss those of real films by about 2 eV either way. Silica's is 9.9 eV against a measured 8.9 (Afanas'ev and Stesmans, 2000), and MgO's barriers on GaN are 2.3 eV for holes and 0.1 for electrons, against a measured 1.2 and 2.8 (Supardan and colleagues, 2019)."], "percent_of_stacks_with_a_gap": 80.0, "channel_gap_ev": 3.137, "values": {"electron_barrier_ev": -1.061, "hole_barrier_ev": 2.143, "insulator_gap_ev": 4.219, "density_g_cm3": 4.872, "optical_permittivity": 3.879}, "standard_errors_of_sampling": {"electron_barrier_ev": 0.161, "hole_barrier_ev": 0.169, "insulator_gap_ev": 0.141, "density_g_cm3": 0.084, "optical_permittivity": 0.071}, "partly_crystallised_but_counted_with_the_rest": {"stacks": "1 of 10", "cells_of_the_glass": "0 of 6"}, "definitions": "The barrier for holes is the channel's valence edge less the insulator's, and that for electrons is the insulator's conduction edge less the channel's. By our own rule, the glass's valence edge passes over one filled level for every 20 anions, which in oxides usually puts it 0.2 to 0.7 eV under the highest, and with nitrogen can put it further. Its conduction edge passes over up to as many empty levels that are spread over fewer than ten atoms.", "run_times": ["r²SCAN and HSE06 on the channel's crystal in our DFT code (8 atoms): 8 s on 16 vCPUs (Intel Xeon).", "melt, quench and vibrations of the glass with PET-MAD, 6 runs (110 atoms): 2,367 to 4,949 s each on 4 vCPUs (AMD EPYC).", "r²SCAN relaxation of the glass in our DFT code, 6 runs (110 atoms): 185 to 1,303 s each on 16 vCPUs (AMD EPYC, Intel Xeon).", "levels of the glass in our DFT code, once with HSE06 and twice with dielectric-dependent PBE0, 6 runs (110 atoms): 324 to 819 s each on 16 vCPUs (AMD EPYC, Intel Xeon).", "melt and quench of the insulator on the channel with PET-MAD, 10 runs (279 atoms): 785 to 2,337 s each on 16 vCPUs (AMD EPYC, Intel Xeon).", "r²SCAN relaxation of the stack in our DFT code, 10 runs (375 atoms): 186 to 452 s each on 16 vCPUs (AMD EPYC, Intel Xeon)."]}